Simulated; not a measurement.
{"formula": "BaZn5", "space_group": "P6/mmm", "property": "plasma frequency and Fermi velocity", "method": {"name": "r²SCAN", "program": "The DFT code and BoltzTraP2 26.3.1", "known_error": "In our tests on 28 metals, its plasma frequencies missed the measured ones by 13% in the median and were mostly too high, most of all in the magnets Fe and FeSn, at 1.7 and 2.6 times the measured."}, "notes": ["BoltzTraP2 interpolated the bands from 896 irreducible k-points. The sums over the Fermi surface are at 300 K, without spin–orbit coupling. The plasma frequency is Drude's, unscreened. All electrons are taken to have one mean free path λ, which isn't calculated. Correlations that make electrons heavier are left out."], "values": {"plasma_frequency_eV": 5.39, "rms_fermi_velocity_1e5_m_per_s": 7.31, "resistivity_times_mean_free_path_1e-16_ohm_m2": 13.2, "lowest_plasma_frequency_eV": 4.98, "highest_plasma_frequency_eV": 6.13, "resistivity_times_mean_free_path_along_best_axis_1e-16_ohm_m2": 10.7, "resistivity_times_mean_free_path_along_worst_axis_1e-16_ohm_m2": 14.9}, "structure": {"cell": {"a": 5.668, "c": 4.24}, "sites": [["Ba", "1a", 0, 0, 0], ["Zn", "2c", "1/3", "2/3", 0], ["Zn", "3g", 0.5, 0, 0.5]], "relaxed_in": "r²SCAN", "starting_structure": "a calculated one from the Alexandria database"}, "ground_state": {"method": "r²SCAN", "program": "dft", "energy_above_hull_meV_per_atom": 80, "magnetic_order": "none"}, "notes_on_the_results": {"notes": ["The plasma frequency is 4.98 eV in the ab plane and 6.13 along c, with a root mean square of 5.39. On their own k-mesh, these sums have 0.41 states per eV and atom at the Fermi level.", "The resistivity times λ is 14.9 × 10⁻¹⁶ Ω m² in the ab plane and 10.7 along c, with a harmonic mean of 13.2.", "The remaining notes are on the crystal's structure and ground state.", "The crystal lies 80 meV per atom above another structure of this formula, one from the Materials Project in space group Cmcm."]}, "run_times": {"this_property": ["r²SCAN single point with band energies, 2 runs (6 atoms, 441 k-points): 14 s (bands at 60 k-points) and 16 s (bands at 171 k-points) on 4 vCPUs (Intel Xeon).", "r²SCAN single point with band energies, 5 runs (6 atoms, 441 k-points): from 8 s (bands at 320 k-points) to 15 s (bands at 360 k-points) on 16 vCPUs (Intel Xeon), summing to 55 s.", "BoltzTraP2, band interpolation and Boltzmann transport, 4 runs (6 atoms, 7 bands): from 9 s (171 irreducible k-points) to 17 s (896 irreducible k-points) on 4 vCPUs (AMD EPYC), summing to 48 s.", "Together these used 20 vCPU-minutes."]}}